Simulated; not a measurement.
{"formula": "Au3Zn2", "space_group": "Fdd2", "property": "electric field gradients and quadrupole couplings", "method": {"name": "r²SCAN", "program": "dft", "known_error": "These runs use's own PAW data, which differ from the ground state's."}, "notes": ["The gradients are for atoms at rest. Vzz is the tensor's principal value of largest size. A coupling is the size of eQVzz/h, for the isotope's tabulated quadrupole moment Q (Stone, IAEA, INDC(NDS)-0833, 2021). A site's number counts its element's sites in the structure's order.", "Spin–orbit coupling is left out, which can move the gradients at and beside Au. In our tests it moved some heavy elements' by next to nothing, and Bi's in Bi₂Se₃ by over half."], "caution": "Some of these results are doubtful; see the notes after them.", "structure": {"cell": {"a": 9.549, "b": 13.266, "c": 5.095}, "sites": [["Au", "8a", 0, 0, 0], ["Au", "16b", 0.0491, 0.104, 0.4896], ["Zn", "16b", 0.0307, 0.201, 0.9484]], "relaxed_in": "r²SCAN", "starting_structure": "a calculated one from the Alexandria database"}, "values": {"sites": {"Au1": {"Vzz_1e21_V_per_m2": 12.4, "asymmetry": 0.58, "Vzz_axis": "at 50° to its shortest bond (to Zn)", "isotope": "197Au", "quadrupole_coupling_size_MHz": 164, "highest_NQR_line_MHz": 86.3}, "Au2": {"Vzz_1e21_V_per_m2": -12.9, "asymmetry": 0.76, "Vzz_axis": "at 58° to its shortest bond (to Zn)", "isotope": "197Au", "quadrupole_coupling_size_MHz": 171, "highest_NQR_line_MHz": 93.3}, "Zn": {"Vzz_1e21_V_per_m2": -2.12, "asymmetry": 0.84, "isotope": "67Zn", "quadrupole_coupling_size_MHz": 6.27, "highest_NQR_line_MHz": 1.7}}}, "ground_state": {"method": "r²SCAN", "program": "dft", "energy_above_hull_meV_per_atom": 5, "magnetic_order": "none"}, "notes_on_the_results": {"notes": ["By Löwdin's projections in the DFT code, Au1's d orbitals hold 9.78 electrons, and dxy + dx²−y² − (dxz + dyz)/2 − dz² is −0.01, with z along the axis of Vzz; Au2's d orbitals hold 9.77 electrons, and dxy + dx²−y² − (dxz + dyz)/2 − dz² is +0.01, with z along the axis of Vzz. These counts move charge from anions to cations, so they compare only between sites with like neighbours, and to about 0.03 electron. A positive imbalance makes Vzz more positive, but uneven p orbitals, which aren't counted, often outweigh it.", "The gradient at Au1 and Au2 is less sure than the known error says. Those of linear gold(I) were 11 to 38% too small, and those of square-planar gold(III) up to 1.9 mm/s off, most of all where the measured one is near zero.", "At Zn, a coarser mesh of k-points may change the gradient by up to a quarter, or by 0.04 × 10²¹ V/m² where it is small.", "Where the asymmetry is near 1, Vzz's sign and axis say little."]}, "run_times": {"this_property": ["r²SCAN single point with electric field gradients (10 atoms, 2,916 k-points): 31 s on 16 vCPUs (Intel Xeon).", "r²SCAN single point with electric field gradients on a coarser k-mesh as a check (10 atoms, 1,280 k-points): 1.8 min on 4 vCPUs (Intel Xeon).", "r²SCAN single point (10 atoms, 648 k-points): 83 s on 4 vCPUs (AMD EPYC).", "Together these used 21 vCPU-minutes."]}}